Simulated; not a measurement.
{"formula": "La3GeP", "space_group": "Pmmn", "property": "plasma frequency and Fermi velocity", "method": {"name": "r²SCAN+rVV10", "program": "The DFT code and BoltzTraP2 26.3.1", "known_error": "In our tests on 28 metals, its plasma frequencies missed the measured ones by 13% in the median and were mostly too high, most of all in the magnets Fe and FeSn, at 1.7 and 2.6 times the measured."}, "notes": ["BoltzTraP2 interpolated the bands from 320 irreducible k-points. The sums over the Fermi surface are at 300 K, without spin–orbit coupling. The plasma frequency is Drude's, unscreened. All electrons are taken to have one mean free path λ, which isn't calculated. Correlations that make electrons heavier are left out.", "These are the figures of the magnetic order that is given, and can change much with that order.", "The remaining notes are on the crystal's structure and ground state.", "r²SCAN+rVV10 can give a metal moments that are too large, or that the real one lacks, and can choose the wrong order."], "caution": "The crystal's structure or ground state is in some doubt; see the notes after the results.", "structure": {"origin_choice": 2, "cell": {"a": 4.379, "b": 6.982, "c": 9.628}, "sites": [["La", "2a", 0.25, 0.25, 0.0688], ["La", "4e", 0.25, 0.0229, 0.6639], ["Ge", "2b", 0.25, 0.75, 0.1491], ["P", "2a", 0.25, 0.25, 0.3923]], "relaxed_in": "r²SCAN+rVV10", "starting_structure": "a calculated one from the Alexandria database"}, "values": {"plasma_frequency_eV": 2.4, "rms_fermi_velocity_1e5_m_per_s": 3.34, "resistivity_times_mean_free_path_1e-16_ohm_m2": 29.7, "lowest_plasma_frequency_eV": 2.28, "highest_plasma_frequency_eV": 2.54, "resistivity_times_mean_free_path_along_best_axis_1e-16_ohm_m2": 27.9, "resistivity_times_mean_free_path_along_worst_axis_1e-16_ohm_m2": 32.8, "spin_polarisation_of_current_percent": 7}, "ground_state": {"method": "r²SCAN+rVV10", "program": "dft", "energy_above_hull_meV_per_atom": 65, "magnetic_order": "ferromagnetic", "kind_of_order_is_decided_in_this_method": false}, "notes_on_the_results": {"notes": ["The plasma frequency is 2.54 eV along b, 2.38 along a and 2.28 along c, with a root mean square of 2.40.", "The resistivity times λ is 27.9 × 10⁻¹⁶ Ω m² along b, 29.0 along a and 32.8 along c, with a harmonic mean of 29.7.", "The mean plasma frequency is 1.76 eV for the majority spin and 1.64 eV for the minority spin, which add in squares. In these sums the two spins have 0.28 and 0.30 states per eV and atom, with root-mean-square velocities of 3.50 and 3.17 × 10⁵ m/s. With one relaxation time, the current's spin polarisation is 7%, in favour of the majority spin.", "The remaining notes are on the crystal's structure and ground state.", "The magnetic order is undecided, since a rougher run with opposed spins, which are slight within the atomic spheres, ended near or below parallel spins and wasn't followed up."]}, "run_times": {"this_property": ["r²SCAN+rVV10 single point with band energies, 5 runs (10 atoms, 320 k-points, spin-polarised): from 18 s (bands at 132 k-points) to 84 s (bands at 320 k-points) on 16 vCPUs, summing to 4.1 min.", "BoltzTraP2, band interpolation and Boltzmann transport, 3 runs (10 atoms): from 2 s (12 bands, 54 irreducible k-points) to 2 s (12 bands, 320 irreducible k-points) on 4 vCPUs (AMD EPYC), summing to 6 s.", "Together these used 67 vCPU-minutes."]}}